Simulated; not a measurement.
{"formula": "CH4CsN3", "space_group": "Pnma", "property": "effective masses", "method": {"name": "r²SCAN+rVV10 without spin–orbit coupling or phonons, as the bare bands' conductivity masses, averaged over each edge's carriers at 300 K", "program": "The DFT code and BoltzTraP2 26.3.1", "known_error": "In our tests against HSE06 with spin–orbit coupling, r²SCAN's mean masses were 8% off for the electrons of 12 semiconductors and 13% off for the holes of nine, which were mostly too light."}, "notes": ["A carrier's mass is the harmonic mean over directions.", "The distance to the next band is the least at one k-point, among the states within 0.1 eV of the edge.", "Coordinates of k are in the reciprocal axes of the conventional cell.", "The remaining notes are on the crystal's structure and ground state.", "The gap in r²SCAN+rVV10 is typically 20 to 30% too narrow, by our tests."], "caution": "Some of these results are doubtful; see the notes after them.", "values": {"electron_mass_mₑ": 1.3, "electron_masses_by_direction_mₑ": {"along b": 0.45, "along c": 13, "along a": 14}, "electron_density_of_states_mass_mₑ": 7.2, "effective_density_of_conduction_states_at_300_K_per_cm3": 4.9e+20, "conduction_bottom_at": "Γ", "distance_to_the_next_conduction_band_eV": 0.0, "hole_mass_mₑ": 2.7, "hole_masses_by_direction_mₑ": {"along a": 1.7, "along c": 3.1, "along b": 5.0}, "hole_density_of_states_mass_mₑ": 4.0, "effective_density_of_valence_states_at_300_K_per_cm3": 2e+20, "valence_top_at": "near k = (0, 0.2, 0)", "distance_to_the_next_valence_band_eV": 0.04}, "structure": {"cell": {"a": 7.042, "b": 7.17, "c": 7.748}, "sites": [["Cs", "4c", 0.0167, 0.25, 0.0787], ["C", "4c", 0.1225, 0.25, 0.6307], ["N", "4c", -0.0128, 0.25, 0.5026], ["N", "8d", 0.1805, 0.0813, 0.6834], ["H", "8d", 0.0598, 0.6277, 0.5501], ["H", "8d", 0.2162, 0.5997, 0.2742]], "relaxed_in": "r²SCAN+rVV10", "starting_structure": "a calculated one from the Materials Project"}, "ground_state": {"method": "r²SCAN+rVV10", "program": "dft", "energy_above_hull_meV_per_atom": 0, "magnetic_order": "none"}, "notes_on_the_results": {"notes": ["The valence band comes within 0.02 eV of its top at Γ too.", "HSE06 puts the conduction bottom at zone-boundary point k = (0.5, 0, 0.5), so the electrons' masses may differ from these."]}, "run_times": {"this_property": ["r²SCAN+rVV10 single point with band energies, 7 runs (36 atoms, 36 k-points): from 6 s (bands at 2 k-points) to 28 s (bands at 320 k-points) on 16 vCPUs (AMD EPYC), summing to 2.1 min.", "BoltzTraP2, band interpolation and Boltzmann transport (36 atoms, 7 bands, 687 irreducible k-points): 10 s on 4 vCPUs (AMD EPYC).", "Together these used 35 vCPU-minutes."]}}